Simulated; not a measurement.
{"formula": "C12H8Cl2MnN4", "space_group": "P2_1/c", "property": "refractive index and optical absorption", "method": {"name": "r²SCAN+rVV10 by independent particles, moved to HSE06's gap, without excitons, local fields, phonons or spin–orbit coupling", "program": "dft", "known_error": "We have no test on magnets, and in our tests on 54 other crystals with direct gaps over 1.2 eV, it missed the refractive index measured below the gap by 3% on average."}, "notes": ["In a magnet one shift for all transitions is crude, and those within an ion's own shell, which colour many such crystals, are missing. Local fields would lower the index and the absorption most for light polarised perpendicular to its chains.", "The onsets share the error of HSE06's gap. We have no test on such magnets, and in our tests on 44 magnetic insulators of 3d metals HSE06 missed the measured gap by 0.7 eV on average.", "The remaining notes are on the crystal's structure and ground state.", "Without a U, the gap in r²SCAN+rVV10 of a compound with moments on an open d shell can be several times too narrow.", "r²SCAN+rVV10 can choose the wrong magnetic order, or give one to a crystal that really has none."], "values": {"refractive_index_at_long_wavelengths": 1.79, "electronic_permittivity": 3.2, "refractive_index_at_589_nm": 1.83, "refractive_index_at_589_nm_by_polarisation": {"at 19° from a": 1.6, "along b": 1.83, "at 19° from c": 2.03}, "birefringence_at_long_wavelengths": 0.395, "birefringence_at_589_nm": 0.434, "abbe_number": 25, "onset_of_direct_absorption_at_1_per_μm_eV": 3.21, "onset_above_band_gap_eV": 0.0, "onset_of_direct_absorption_at_10_per_μm_eV": 5.64, "direct_absorption_at_589_nm_per_μm": 0, "efficiency_of_an_ideal_solar_cell_0.5_μm_thick_by_direct_absorption_percent": 2.2}, "structure": {"cell": {"a": 3.616, "b": 15.152, "c": 11.341, "beta": 90.49}, "sites": [["Mn", "2a", 0, 0, 0], ["C", "4e", 0.0384, 0.2188, 0.3383], ["C", "4e", 0.0912, 0.7423, 0.2722], ["C", "4e", 0.11, 0.6777, 0.3584], ["C", "4e", 0.115, 0.07, 0.2662], ["C", "4e", 0.139, 0.131, 0.3586], ["C", "4e", 0.2701, 0.1064, 0.4727], ["N", "4e", -0.0047, 0.0937, 0.1591], ["N", "4e", 0.3786, 0.0906, 0.5666], ["H", "4e", 0.0667, 0.2322, 0.9071], ["H", "4e", 0.1769, 0.6907, 0.7913], ["H", "4e", 0.2185, 0.6923, 0.4455], ["H", "4e", 0.1971, 0.0018, 0.2788], ["Cl", "4e", 0.495, 0.0886, 0.902]], "relaxed_in": "r²SCAN+rVV10", "starting_structure": "a measured one from the Crystallography Open Database"}, "ground_state": {"method": "r²SCAN+rVV10", "program": "dft", "energy_above_hull_meV_per_atom": 274, "magnetic_order": "antiferromagnetic"}, "notes_on_the_results": {"notes": ["Every transition is moved up by 1.37 eV, which makes the least direct gap 3.21 eV, as in HSE06. That is also its band gap.", "The transition across r²SCAN+rVV10's least direct gap is weak: its Kane energy 2|p|²/m is 0.06 eV, as a mean over polarisations. Several states lie at each end, and the Kane energy is summed over those at one end. The first transition at that point whose mean Kane energy is 1 eV or more lies 2.52 eV higher.", "Some polarisation reaches 1 per μm at 3.21 eV, and at 3.36 eV all of them do, a spread of 0.16 eV. The first polarisation lies along b and the last nearly perpendicular to the bc plane, 90° apart.", "Up to 10 eV, the mean ε₂, smoothed by 0.1 eV, has peaks of 7.3 at 5.9 eV, 5.3 at 6.4 eV, 2.5 at 7.1 eV and 1.7 at 8.5 eV.", "The remaining notes are on the crystal's structure and ground state.", "Its volume ends 6% smaller than in the measured structure from which it began. The calculation leaves out thermal and zero-point expansion."]}, "run_times": {"this_property": ["HSE06 single point with band energies (108 atoms, 4 k-points, bands at 7 k-points, spin-polarised): 5.0 min on 32 vCPUs (AMD EPYC).", "r²SCAN+rVV10 single point with independent-particle optics (108 atoms, 32 k-points, 303 empty bands, k·p interpolation between the k-points, spin-polarised): 92 min on 32 vCPUs (AMD EPYC).", "r²SCAN+rVV10 single point with independent-particle optics (108 atoms, 32 k-points, 1 k-point for the optics, 164 empty bands, spin-polarised): 4.3 min on 16 vCPUs (AMD EPYC).", "Together these used 53 vCPU-hours."]}}